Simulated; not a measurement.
{"series": "F atoms in place of O in amorphous InGaZnO₄ (cooled at 3 K/ps)", "what_changes": "the site, named by the metals about the O that was taken out", "about": "These values are gathered from the members' own records, and the series may have further members that aren't given here. A pair of members is compared in the methods that have both. The methods disagree on it if two put it in opposite orders, each by more than any stated margin, and it's otherwise too close to tell if one is within that margin. Signs are counted likewise. A percentage is null where the mean size is within the margin. Agreement between methods doesn't show that they're right.", "quantities": [{"quantity": "the level (+1/−1) from the conduction edge, in eV", "methods_and_checks": ["Plane-wave PAW DFT in our DFT code, in periodic amorphous cells of about 72 metal atoms that a learned potential quenched and r²SCAN relaxed. r²SCAN found the structures, and the hybrids are single points there. DD-PBE0 has 1/ε∞ of exact exchange, and HISS is a double range-separated hybrid. Each site is an O that was chosen at random, apart from its cell's others. \"HSE06, relaxed\" is no single point, but has each structure converged again in HSE06. At each charge DFT relaxed starting structures about the site. Where a first round of those gave a form of the wanted sort, with an even number of electrons, a learned potential proposed more. The lowest form of that sort was taken, which needn't be the lowest in the cell. Where hops were searched, it then settled, step by step, into any lower minimum that it reaches with its charge kept, either over less than 0.2 eV or, if that minimum is no hop away, by a way no higher than its lowest hop. The film wasn't annealed about it. At +1 it's the ion F⁻ at the chosen O's site, or within 2.5 Å of it. At −1, r²SCAN searched for a form that traps two further electrons on metals, of which one lies within 4.2 Å of that site or of the ion. Where there is none, or the level (+1/−1) lies over the conduction edge, it's a shallow donor as far as this search shows, and any such trap is at most metastable. Its starts had the ion at or beside its site, so that form and level are for an ion that has had no time to diffuse away. Parting into a neutral vacancy and a distant ion is often lower, and is estimated apart, where both were calculated. That adds the vacancy's formation energy to that of the added ion that is its cell's lowest in r²SCAN, with no interaction or barrier. Charge 0 wasn't searched, since all three traps of one electron that we tested gave it to the band in a larger cell. A formation energy has the Fermi level at the same method's conduction edge, counts F from ½F₂ and O from ½O₂ at rest, and has Kumagai and Oba's correction for a charge's images. A level (q/q′) is the Fermi level at which those charges' lowest forms tie. Unless they say otherwise, levels are counted from the same method's conduction edge in the perfect cell, with its atoms at rest, so a positive one is in the band. The valence edge is that cell's highest filled level, and a level under it means that the holes would rather be in the band. Two charges' forms may lie at different places, and what is calculated from both then includes the energy of that move. A site that has no such form, as one that traps nothing, has no value. At 30 sites of ten such defects in three compositions, r²SCAN's search was repeated with up to twice the starts and other random shakes. Of their 55 forms, 51 kept their energy within 0.05 eV. The other four differed by 0.3 to 0.5 eV (20 to 35% of r²SCAN's mean gap), two each way, so a search can miss a lower form. The two that fell were among the five traps beside F or Cl, so the level (+1/−1) may well be too high, there by 0.15 eV. In cells four times as large, relaxed again in r²SCAN at the lower cutoff and with no new search, 55 formation energies moved by 0.13 eV, and 39 levels by 0.12 (root mean squares; both about 9% of that gap). Those of charged added O, of two holes and of two trapped electrons moved by up to 0.5. At the same structures, 16 r²SCAN levels differed in VASP by 0.04 eV, and 47 formation energies by 0.08 (root mean squares; 3 and 6% of that gap). From each method's conduction edge, 27 two-electron levels of added O, and of N, F or Cl in an O's place, lay on average 0.60 eV higher in r²SCAN than in the RPA with G₀W₀'s edge, and 0.42 higher in HSE06 (20 and 14% of G₀W₀'s gap). DD-PBE0's and HISS's differed from the RPA's by 2 and 4% of it (root mean squares). No energy or level of this defect in an amorphous film was compared with a measurement, so those and their trends with composition are unchecked. In crystals, the enthalpies of making ZnF₂ and GaF₃ from their metals' oxides and F₂, with O₂ given off, were compared with measured ones, at 298 K and with r²SCAN's harmonic modes. HSE06's were 2.5% off (0.05 eV for each F; a root mean square), within our bar of 0.2 eV, r²SCAN's and DD-PBE0's 3%, and HISS's 6%. In crystalline In₂O₃ and ZnO, r²SCAN's search found no form that traps further electrons. That agrees with measured films of In₂O₃ and (Mg,Zn)O, in which F is a shallow donor, though most of their F gives no carrier. HSE06's gap of amorphous InGaZnO₄ is 21% under measured ones, and DD-PBE0's and HISS's are 8 to 9% over."], "members": [{"member": "cell 1, site 100 (Ga3)", "note": "A form of it settled lower while its hops were searched. One of its forms is shallow in r²SCAN.", "HSE06": 0.79, "DD-PBE0": 0.4, "HISS": 0.49, "HSE06, relaxed": 0.76}, {"member": "cell 1, site 120 (InGaZn2)", "r²SCAN": 1.02, "HSE06": 0.84, "DD-PBE0": 0.46, "HISS": 0.57, "HSE06, relaxed": 0.8}, {"member": "cell 2, site 154 (InGa2)", "r²SCAN": 0.79, "HSE06": 0.6, "DD-PBE0": 0.21, "HISS": 0.33, "HSE06, relaxed": 0.57}, {"member": "cell 2, site 92 (In2Zn)", "note": "Its charges' forms lie 2.1 Å apart.", "HSE06": 0.62, "DD-PBE0": 0.23, "HISS": 0.3, "HSE06, relaxed": 0.62}, {"member": "cell 3, site 111 (InGaZn2)", "note": "A form of it settled lower while its hops were searched.", "r²SCAN": 1.37, "HSE06": 1.13, "DD-PBE0": 0.75, "HISS": 0.87, "HSE06, relaxed": 1.1}, {"member": "cell 3, site 72 (InGaZn2)", "note": "Its charges' forms lie 2.4 Å apart. One of its forms is shallow in r²SCAN.", "HSE06": 0.75, "DD-PBE0": 0.36, "HISS": 0.4, "HSE06, relaxed": 0.72}, {"member": "cell 4, site 108 (GaZn3)", "r²SCAN": 1.04, "HSE06": 0.82, "DD-PBE0": 0.43, "HISS": 0.47, "HSE06, relaxed": 0.8}, {"member": "cell 4, site 88 (In2Ga)", "note": "One of its forms is shallow in r²SCAN.", "HSE06": 0.81, "DD-PBE0": 0.41, "HISS": 0.46, "HSE06, relaxed": 0.77}, {"member": "cell 5, site 112 (In2GaZn)", "note": "A form of it settled lower while its hops were searched. One of its forms is shallow in r²SCAN.", "DD-PBE0": 0.27, "HISS": 0.37, "HSE06, relaxed": 0.6}, {"member": "cell 5, site 91 (InGaZn)", "r²SCAN": 0.96, "DD-PBE0": 0.4, "HISS": 0.56, "HSE06, relaxed": 0.74}, {"member": "cell 6, site 148 (InGaZn)", "note": "A form of it settled lower while its hops were searched.", "r²SCAN": 0.67, "HSE06": 0.48, "DD-PBE0": 0.1, "HISS": 0.26}, {"member": "cell 6, site 88 (In2Zn2)", "note": "A form of it settled lower while its hops were searched. One of its forms is shallow in r²SCAN.", "r²SCAN": 1.0, "HSE06": 0.8, "DD-PBE0": 0.41, "HSE06, relaxed": 0.77}, {"member": "cell 7, site 114 (In3Zn)", "r²SCAN": 1.44, "HSE06": 1.22, "DD-PBE0": 0.83, "HISS": 0.92, "HSE06, relaxed": 1.2}, {"member": "cell 7, site 75 (In3)", "note": "One of its forms is shallow in r²SCAN.", "HSE06": 0.31, "DD-PBE0": -0.08, "HISS": 0.05, "HSE06, relaxed": 0.27}, {"member": "cell 8, site 156 (In3Zn)", "HSE06": 0.5, "DD-PBE0": 0.11, "HISS": 0.23, "HSE06, relaxed": 0.47}, {"member": "cell 8, site 93 (In2GaZn)", "note": "r²SCAN found no trap at it."}]}, {"quantity": "the formation energy at charge +1, in eV", "methods_and_checks": ["Plane-wave PAW DFT in our DFT code, in periodic amorphous cells of about 72 metal atoms that a learned potential quenched and r²SCAN relaxed. r²SCAN found the structures, and the hybrids are single points there. DD-PBE0 has 1/ε∞ of exact exchange, and HISS is a double range-separated hybrid. Each site is an O that was chosen at random, apart from its cell's others. \"HSE06, relaxed\" is no single point, but has each structure converged again in HSE06. At each charge DFT relaxed starting structures about the site. Where a first round of those gave a form of the wanted sort, with an even number of electrons, a learned potential proposed more. The lowest form of that sort was taken, which needn't be the lowest in the cell. Where hops were searched, it then settled, step by step, into any lower minimum that it reaches with its charge kept, either over less than 0.2 eV or, if that minimum is no hop away, by a way no higher than its lowest hop. The film wasn't annealed about it. At +1 it's the ion F⁻ at the chosen O's site, or within 2.5 Å of it. At −1, r²SCAN searched for a form that traps two further electrons on metals, of which one lies within 4.2 Å of that site or of the ion. Where there is none, or the level (+1/−1) lies over the conduction edge, it's a shallow donor as far as this search shows, and any such trap is at most metastable. Its starts had the ion at or beside its site, so that form and level are for an ion that has had no time to diffuse away. Parting into a neutral vacancy and a distant ion is often lower, and is estimated apart, where both were calculated. That adds the vacancy's formation energy to that of the added ion that is its cell's lowest in r²SCAN, with no interaction or barrier. Charge 0 wasn't searched, since all three traps of one electron that we tested gave it to the band in a larger cell. A formation energy has the Fermi level at the same method's conduction edge, counts F from ½F₂ and O from ½O₂ at rest, and has Kumagai and Oba's correction for a charge's images. A level (q/q′) is the Fermi level at which those charges' lowest forms tie. Unless they say otherwise, levels are counted from the same method's conduction edge in the perfect cell, with its atoms at rest, so a positive one is in the band. The valence edge is that cell's highest filled level, and a level under it means that the holes would rather be in the band. Two charges' forms may lie at different places, and what is calculated from both then includes the energy of that move. A site that has no such form, as one that traps nothing, has no value. At 30 sites of ten such defects in three compositions, r²SCAN's search was repeated with up to twice the starts and other random shakes. Of their 55 forms, 51 kept their energy within 0.05 eV. The other four differed by 0.3 to 0.5 eV (20 to 35% of r²SCAN's mean gap), two each way, so a search can miss a lower form. The two that fell were among the five traps beside F or Cl, so the level (+1/−1) may well be too high, there by 0.15 eV. In cells four times as large, relaxed again in r²SCAN at the lower cutoff and with no new search, 55 formation energies moved by 0.13 eV, and 39 levels by 0.12 (root mean squares; both about 9% of that gap). Those of charged added O, of two holes and of two trapped electrons moved by up to 0.5. At the same structures, 16 r²SCAN levels differed in VASP by 0.04 eV, and 47 formation energies by 0.08 (root mean squares; 3 and 6% of that gap). From each method's conduction edge, 27 two-electron levels of added O, and of N, F or Cl in an O's place, lay on average 0.60 eV higher in r²SCAN than in the RPA with G₀W₀'s edge, and 0.42 higher in HSE06 (20 and 14% of G₀W₀'s gap). DD-PBE0's and HISS's differed from the RPA's by 2 and 4% of it (root mean squares). No energy or level of this defect in an amorphous film was compared with a measurement, so those and their trends with composition are unchecked. In crystals, the enthalpies of making ZnF₂ and GaF₃ from their metals' oxides and F₂, with O₂ given off, were compared with measured ones, at 298 K and with r²SCAN's harmonic modes. HSE06's were 2.5% off (0.05 eV for each F; a root mean square), within our bar of 0.2 eV, r²SCAN's and DD-PBE0's 3%, and HISS's 6%. In crystalline In₂O₃ and ZnO, r²SCAN's search found no form that traps further electrons. That agrees with measured films of In₂O₃ and (Mg,Zn)O, in which F is a shallow donor, though most of their F gives no carrier. HSE06's gap of amorphous InGaZnO₄ is 21% under measured ones, and DD-PBE0's and HISS's are 8 to 9% over."], "members": [{"member": "cell 1, site 100 (Ga3)", "note": "Its own metals are InGa. A form of it settled lower while its hops were searched.", "r²SCAN": -1.57, "HSE06": -1.32, "DD-PBE0": -0.93, "HISS": -0.91, "HSE06, relaxed": -1.29}, {"member": "cell 1, site 120 (InGaZn2)", "note": "Its own metals are InZn2.", "r²SCAN": -0.68, "DD-PBE0": -0.3, "HISS": -0.5, "HSE06, relaxed": -0.6}, {"member": "cell 2, site 154 (InGa2)", "r²SCAN": -0.11, "HSE06": 0.12, "DD-PBE0": 0.51, "HISS": 0.49, "HSE06, relaxed": 0.15}, {"member": "cell 2, site 92 (In2Zn)", "note": "Its own metals are In2.", "r²SCAN": -1.33, "HSE06": -1.0, "DD-PBE0": -0.58, "HSE06, relaxed": -1.0}, {"member": "cell 3, site 111 (InGaZn2)", "note": "Its own metals are GaZn2. A form of it settled lower while its hops were searched.", "HSE06": -0.47, "DD-PBE0": -0.07, "HISS": -0.08}, {"member": "cell 3, site 72 (InGaZn2)", "note": "Its own metals are GaZn.", "r²SCAN": -1.1, "HSE06": -0.89, "DD-PBE0": -0.5, "HISS": -0.56}, {"member": "cell 4, site 108 (GaZn3)", "note": "Its own metals are GaZn.", "r²SCAN": -0.97, "HSE06": -0.76, "DD-PBE0": -0.36, "HISS": -0.29, "HSE06, relaxed": -0.73}, {"member": "cell 4, site 88 (In2Ga)", "r²SCAN": -0.81, "HSE06": -0.58, "DD-PBE0": -0.19, "HISS": -0.17, "HSE06, relaxed": -0.55}, {"member": "cell 5, site 112 (In2GaZn)", "note": "Its own metals are InGaZn. A form of it settled lower while its hops were searched.", "r²SCAN": -1.12, "DD-PBE0": -0.37, "HISS": -0.3, "HSE06, relaxed": -0.74}, {"member": "cell 5, site 91 (InGaZn)", "note": "Its own metals are InZn.", "r²SCAN": -1.28, "HSE06": -1.13, "DD-PBE0": -0.76, "HISS": -0.92, "HSE06, relaxed": -1.09}, {"member": "cell 6, site 148 (InGaZn)", "note": "A form of it settled lower while its hops were searched.", "r²SCAN": -0.44, "HSE06": -0.21, "DD-PBE0": 0.17, "HISS": 0.1, "HSE06, relaxed": -0.18}, {"member": "cell 6, site 88 (In2Zn2)", "note": "Its own metals are In2Zn. A form of it settled lower while its hops were searched.", "r²SCAN": -1.36, "HSE06": -1.12, "DD-PBE0": -0.73, "HISS": -0.77, "HSE06, relaxed": -1.09}, {"member": "cell 7, site 114 (In3Zn)", "note": "Its own metals are In3.", "r²SCAN": -1.37, "HSE06": -1.1, "DD-PBE0": -0.71, "HISS": -0.71, "HSE06, relaxed": -1.07}, {"member": "cell 7, site 75 (In3)", "r²SCAN": -1.11, "HSE06": -0.89, "DD-PBE0": -0.5, "HISS": -0.56, "HSE06, relaxed": -0.84}, {"member": "cell 8, site 156 (In3Zn)", "note": "Its own metals are InZn.", "r²SCAN": -1.55, "HSE06": -1.29, "DD-PBE0": -0.9, "HISS": -0.91, "HSE06, relaxed": -1.25}, {"member": "cell 8, site 93 (In2GaZn)", "note": "r²SCAN found no trap for further electrons at it.", "r²SCAN": -0.25, "HSE06": -0.04, "DD-PBE0": 0.35, "HISS": 0.33, "HSE06, relaxed": 0.0}]}, {"quantity": "the formation energy at charge −1, in eV", "methods_and_checks": ["Plane-wave PAW DFT in our DFT code, in periodic amorphous cells of about 72 metal atoms that a learned potential quenched and r²SCAN relaxed. r²SCAN found the structures, and the hybrids are single points there. DD-PBE0 has 1/ε∞ of exact exchange, and HISS is a double range-separated hybrid. Each site is an O that was chosen at random, apart from its cell's others. \"HSE06, relaxed\" is no single point, but has each structure converged again in HSE06. At each charge DFT relaxed starting structures about the site. Where a first round of those gave a form of the wanted sort, with an even number of electrons, a learned potential proposed more. The lowest form of that sort was taken, which needn't be the lowest in the cell. Where hops were searched, it then settled, step by step, into any lower minimum that it reaches with its charge kept, either over less than 0.2 eV or, if that minimum is no hop away, by a way no higher than its lowest hop. The film wasn't annealed about it. At +1 it's the ion F⁻ at the chosen O's site, or within 2.5 Å of it. At −1, r²SCAN searched for a form that traps two further electrons on metals, of which one lies within 4.2 Å of that site or of the ion. Where there is none, or the level (+1/−1) lies over the conduction edge, it's a shallow donor as far as this search shows, and any such trap is at most metastable. Its starts had the ion at or beside its site, so that form and level are for an ion that has had no time to diffuse away. Parting into a neutral vacancy and a distant ion is often lower, and is estimated apart, where both were calculated. That adds the vacancy's formation energy to that of the added ion that is its cell's lowest in r²SCAN, with no interaction or barrier. Charge 0 wasn't searched, since all three traps of one electron that we tested gave it to the band in a larger cell. A formation energy has the Fermi level at the same method's conduction edge, counts F from ½F₂ and O from ½O₂ at rest, and has Kumagai and Oba's correction for a charge's images. A level (q/q′) is the Fermi level at which those charges' lowest forms tie. Unless they say otherwise, levels are counted from the same method's conduction edge in the perfect cell, with its atoms at rest, so a positive one is in the band. The valence edge is that cell's highest filled level, and a level under it means that the holes would rather be in the band. Two charges' forms may lie at different places, and what is calculated from both then includes the energy of that move. A site that has no such form, as one that traps nothing, has no value. At 30 sites of ten such defects in three compositions, r²SCAN's search was repeated with up to twice the starts and other random shakes. Of their 55 forms, 51 kept their energy within 0.05 eV. The other four differed by 0.3 to 0.5 eV (20 to 35% of r²SCAN's mean gap), two each way, so a search can miss a lower form. The two that fell were among the five traps beside F or Cl, so the level (+1/−1) may well be too high, there by 0.15 eV. In cells four times as large, relaxed again in r²SCAN at the lower cutoff and with no new search, 55 formation energies moved by 0.13 eV, and 39 levels by 0.12 (root mean squares; both about 9% of that gap). Those of charged added O, of two holes and of two trapped electrons moved by up to 0.5. At the same structures, 16 r²SCAN levels differed in VASP by 0.04 eV, and 47 formation energies by 0.08 (root mean squares; 3 and 6% of that gap). From each method's conduction edge, 27 two-electron levels of added O, and of N, F or Cl in an O's place, lay on average 0.60 eV higher in r²SCAN than in the RPA with G₀W₀'s edge, and 0.42 higher in HSE06 (20 and 14% of G₀W₀'s gap). DD-PBE0's and HISS's differed from the RPA's by 2 and 4% of it (root mean squares). No energy or level of this defect in an amorphous film was compared with a measurement, so those and their trends with composition are unchecked. In crystals, the enthalpies of making ZnF₂ and GaF₃ from their metals' oxides and F₂, with O₂ given off, were compared with measured ones, at 298 K and with r²SCAN's harmonic modes. HSE06's were 2.5% off (0.05 eV for each F; a root mean square), within our bar of 0.2 eV, r²SCAN's and DD-PBE0's 3%, and HISS's 6%. In crystalline In₂O₃ and ZnO, r²SCAN's search found no form that traps further electrons. That agrees with measured films of In₂O₃ and (Mg,Zn)O, in which F is a shallow donor, though most of their F gives no carrier. HSE06's gap of amorphous InGaZnO₄ is 21% under measured ones, and DD-PBE0's and HISS's are 8 to 9% over."], "members": [{"member": "cell 1, site 100 (Ga3)", "note": "One of its forms is shallow in r²SCAN.", "HSE06": 0.26, "DD-PBE0": -0.13, "HISS": 0.08, "HSE06, relaxed": 0.24}, {"member": "cell 1, site 120 (InGaZn2)", "note": "Its own metals are InZn2.", "r²SCAN": 1.36, "HSE06": 1.04, "DD-PBE0": 0.62, "HSE06, relaxed": 1.0}, {"member": "cell 2, site 154 (InGa2)", "note": "Its own metals are In2Ga.", "r²SCAN": 1.46, "HSE06": 1.31, "HISS": 1.16, "HSE06, relaxed": 1.29}, {"member": "cell 2, site 92 (In2Zn)", "note": "Its own metals are InGaZn.", "r²SCAN": 0.39, "HSE06": 0.25, "DD-PBE0": -0.12, "HISS": 0.16, "HSE06, relaxed": 0.23}, {"member": "cell 3, site 111 (InGaZn2)", "note": "Its own metals are InZn2.", "r²SCAN": 1.88, "HSE06": 1.8, "DD-PBE0": 1.43, "HISS": 1.66, "HSE06, relaxed": 1.76}, {"member": "cell 3, site 72 (InGaZn2)", "note": "Its own metals are In2. One of its forms is shallow in r²SCAN.", "HSE06": 0.62, "DD-PBE0": 0.21, "HISS": 0.25, "HSE06, relaxed": 0.58}, {"member": "cell 4, site 108 (GaZn3)", "note": "Its own metals are GaZn.", "r²SCAN": 1.11, "HSE06": 0.88, "DD-PBE0": 0.5}, {"member": "cell 4, site 88 (In2Ga)", "note": "One of its forms is shallow in r²SCAN.", "HSE06": 1.03, "HISS": 0.75, "HSE06, relaxed": 1.0}, {"member": "cell 5, site 112 (In2GaZn)", "note": "Its own metals are InGaZn. One of its forms is shallow in r²SCAN.", "r²SCAN": 0.6, "DD-PBE0": 0.18, "HISS": 0.44, "HSE06, relaxed": 0.46}, {"member": "cell 5, site 91 (InGaZn)", "note": "Its own metals are GaZn2.", "r²SCAN": 0.63, "HSE06": 0.43, "DD-PBE0": 0.04, "HISS": 0.19, "HSE06, relaxed": 0.39}, {"member": "cell 6, site 148 (InGaZn)", "note": "Its own metals are InGa.", "r²SCAN": 0.9, "HSE06": 0.76, "DD-PBE0": 0.38, "HISS": 0.62, "HSE06, relaxed": 0.73}, {"member": "cell 6, site 88 (In2Zn2)", "note": "Its own metals are InZn2. One of its forms is shallow in r²SCAN.", "HSE06": 0.48, "DD-PBE0": 0.1, "HISS": 0.26, "HSE06, relaxed": 0.46}, {"member": "cell 7, site 114 (In3Zn)", "note": "Its own metals are In2Zn.", "r²SCAN": 1.5, "HSE06": 1.34, "DD-PBE0": 0.95, "HISS": 1.12, "HSE06, relaxed": 1.32}, {"member": "cell 7, site 75 (In3)", "note": "One of its forms is shallow in r²SCAN.", "r²SCAN": -0.05, "HSE06": -0.27, "DD-PBE0": -0.66, "HISS": -0.46, "HSE06, relaxed": -0.31}, {"member": "cell 8, site 156 (In3Zn)", "note": "Its own metals are In2Zn.", "r²SCAN": -0.26, "HSE06": -0.3, "DD-PBE0": -0.67, "HSE06, relaxed": -0.31}]}, {"quantity": "the Fermi level at which the ion at charge +1 would take two electrons and part into a neutral vacancy and a distant ion, from the conduction edge, in eV", "methods_and_checks": ["Plane-wave PAW DFT in our DFT code, in periodic amorphous cells of about 72 metal atoms that a learned potential quenched and r²SCAN relaxed. r²SCAN found the structures, and the hybrids are single points there. DD-PBE0 has 1/ε∞ of exact exchange, and HISS is a double range-separated hybrid. Each site is an O that was chosen at random, apart from its cell's others. \"HSE06, relaxed\" is no single point, but has each structure converged again in HSE06. At each charge DFT relaxed starting structures about the site. Where a first round of those gave a form of the wanted sort, with an even number of electrons, a learned potential proposed more. The lowest form of that sort was taken, which needn't be the lowest in the cell. Where hops were searched, it then settled, step by step, into any lower minimum that it reaches with its charge kept, either over less than 0.2 eV or, if that minimum is no hop away, by a way no higher than its lowest hop. The film wasn't annealed about it. At +1 it's the ion F⁻ at the chosen O's site, or within 2.5 Å of it. At −1, r²SCAN searched for a form that traps two further electrons on metals, of which one lies within 4.2 Å of that site or of the ion. Where there is none, or the level (+1/−1) lies over the conduction edge, it's a shallow donor as far as this search shows, and any such trap is at most metastable. Its starts had the ion at or beside its site, so that form and level are for an ion that has had no time to diffuse away. Parting into a neutral vacancy and a distant ion is often lower, and is estimated apart, where both were calculated. That adds the vacancy's formation energy to that of the added ion that is its cell's lowest in r²SCAN, with no interaction or barrier. Charge 0 wasn't searched, since all three traps of one electron that we tested gave it to the band in a larger cell. A formation energy has the Fermi level at the same method's conduction edge, counts F from ½F₂ and O from ½O₂ at rest, and has Kumagai and Oba's correction for a charge's images. A level (q/q′) is the Fermi level at which those charges' lowest forms tie. Unless they say otherwise, levels are counted from the same method's conduction edge in the perfect cell, with its atoms at rest, so a positive one is in the band. The valence edge is that cell's highest filled level, and a level under it means that the holes would rather be in the band. Two charges' forms may lie at different places, and what is calculated from both then includes the energy of that move. A site that has no such form, as one that traps nothing, has no value. At 30 sites of ten such defects in three compositions, r²SCAN's search was repeated with up to twice the starts and other random shakes. Of their 55 forms, 51 kept their energy within 0.05 eV. The other four differed by 0.3 to 0.5 eV (20 to 35% of r²SCAN's mean gap), two each way, so a search can miss a lower form. The two that fell were among the five traps beside F or Cl, so the level (+1/−1) may well be too high, there by 0.15 eV. In cells four times as large, relaxed again in r²SCAN at the lower cutoff and with no new search, 55 formation energies moved by 0.13 eV, and 39 levels by 0.12 (root mean squares; both about 9% of that gap). Those of charged added O, of two holes and of two trapped electrons moved by up to 0.5. At the same structures, 16 r²SCAN levels differed in VASP by 0.04 eV, and 47 formation energies by 0.08 (root mean squares; 3 and 6% of that gap). From each method's conduction edge, 27 two-electron levels of added O, and of N, F or Cl in an O's place, lay on average 0.60 eV higher in r²SCAN than in the RPA with G₀W₀'s edge, and 0.42 higher in HSE06 (20 and 14% of G₀W₀'s gap). DD-PBE0's and HISS's differed from the RPA's by 2 and 4% of it (root mean squares). No energy or level of this defect in an amorphous film was compared with a measurement, so those and their trends with composition are unchecked. In crystals, the enthalpies of making ZnF₂ and GaF₃ from their metals' oxides and F₂, with O₂ given off, were compared with measured ones, at 298 K and with r²SCAN's harmonic modes. HSE06's were 2.5% off (0.05 eV for each F; a root mean square), within our bar of 0.2 eV, r²SCAN's and DD-PBE0's 3%, and HISS's 6%. In crystalline In₂O₃ and ZnO, r²SCAN's search found no form that traps further electrons. That agrees with measured films of In₂O₃ and (Mg,Zn)O, in which F is a shallow donor, though most of their F gives no carrier. HSE06's gap of amorphous InGaZnO₄ is 21% under measured ones, and DD-PBE0's and HISS's are 8 to 9% over."], "members": [{"member": "cell 1, site 100 (Ga3)", "note": "A form of it settled lower while its hops were searched.", "r²SCAN": 1.07, "HSE06": 0.95, "DD-PBE0": 0.54, "HISS": 0.57, "HSE06, relaxed": 0.92}, {"member": "cell 1, site 120 (InGaZn2)", "r²SCAN": 0.75, "HSE06": 0.72, "DD-PBE0": 0.35, "HISS": 0.55, "HSE06, relaxed": 0.69}, {"member": "cell 2, site 154 (InGa2)", "HSE06": 0.46, "DD-PBE0": 0.07, "HISS": 0.21, "HSE06, relaxed": 0.44}, {"member": "cell 2, site 92 (In2Zn)", "r²SCAN": 0.48, "HSE06": 0.28, "DD-PBE0": -0.11, "HISS": 0.01, "HSE06, relaxed": 0.27}, {"member": "cell 3, site 111 (InGaZn2)", "note": "A form of it settled lower while its hops were searched.", "r²SCAN": 0.84, "HSE06": 0.57, "DD-PBE0": 0.17, "HISS": 0.22}, {"member": "cell 3, site 72 (InGaZn2)", "HSE06": 0.87, "DD-PBE0": 0.5, "HISS": 0.63, "HSE06, relaxed": 0.84}, {"member": "cell 4, site 108 (GaZn3)", "r²SCAN": 1.02, "HSE06": 0.87, "DD-PBE0": 0.48, "HISS": 0.54, "HSE06, relaxed": 0.83}, {"member": "cell 4, site 88 (In2Ga)", "r²SCAN": 0.79, "HSE06": 0.6, "DD-PBE0": 0.21, "HISS": 0.28, "HSE06, relaxed": 0.57}, {"member": "cell 5, site 112 (In2GaZn)", "note": "A form of it settled lower while its hops were searched.", "HSE06": 0.69, "DD-PBE0": 0.31, "HISS": 0.44, "HSE06, relaxed": 0.63}, {"member": "cell 5, site 91 (InGaZn)", "note": "The bare vacancy is shallow in r²SCAN.", "r²SCAN": 0.68, "HSE06": 0.51, "DD-PBE0": 0.13, "HISS": 0.25, "HSE06, relaxed": 0.47}, {"member": "cell 6, site 148 (InGaZn)", "note": "A form of it settled lower while its hops were searched.", "r²SCAN": 0.72, "HSE06": 0.56, "DD-PBE0": 0.18, "HISS": 0.33}, {"member": "cell 6, site 88 (In2Zn2)", "note": "A form of it settled lower while its hops were searched.", "HSE06": 0.67, "DD-PBE0": 0.28, "HISS": 0.4, "HSE06, relaxed": 0.63}, {"member": "cell 7, site 114 (In3Zn)", "note": "The bare vacancy is shallow in r²SCAN.", "r²SCAN": 1.04, "HSE06": 0.83, "HISS": 0.58, "HSE06, relaxed": 0.8}, {"member": "cell 7, site 75 (In3)", "r²SCAN": 0.63, "HSE06": 0.44, "DD-PBE0": 0.07, "HISS": 0.22, "HSE06, relaxed": 0.41}, {"member": "cell 8, site 156 (In3Zn)", "r²SCAN": 0.98, "HSE06": 0.76, "DD-PBE0": 0.37, "HSE06, relaxed": 0.73}, {"member": "cell 8, site 93 (In2GaZn)", "r²SCAN": 0.48, "HSE06": 0.27, "DD-PBE0": -0.13, "HISS": -0.1, "HSE06, relaxed": 0.24}]}, {"quantity": "the energy of filling the same site's vacancy from ½F₂, from charge 0 to +1, with electrons at the conduction edge, in eV", "methods_and_checks": ["Plane-wave PAW DFT in our DFT code, in periodic amorphous cells of about 72 metal atoms that a learned potential quenched and r²SCAN relaxed. r²SCAN found the structures, and the hybrids are single points there. DD-PBE0 has 1/ε∞ of exact exchange, and HISS is a double range-separated hybrid. Each site is an O that was chosen at random, apart from its cell's others. \"HSE06, relaxed\" is no single point, but has each structure converged again in HSE06. At each charge DFT relaxed starting structures about the site. Where a first round of those gave a form of the wanted sort, with an even number of electrons, a learned potential proposed more. The lowest form of that sort was taken, which needn't be the lowest in the cell. Where hops were searched, it then settled, step by step, into any lower minimum that it reaches with its charge kept, either over less than 0.2 eV or, if that minimum is no hop away, by a way no higher than its lowest hop. The film wasn't annealed about it. At +1 it's the ion F⁻ at the chosen O's site, or within 2.5 Å of it. At −1, r²SCAN searched for a form that traps two further electrons on metals, of which one lies within 4.2 Å of that site or of the ion. Where there is none, or the level (+1/−1) lies over the conduction edge, it's a shallow donor as far as this search shows, and any such trap is at most metastable. Its starts had the ion at or beside its site, so that form and level are for an ion that has had no time to diffuse away. Parting into a neutral vacancy and a distant ion is often lower, and is estimated apart, where both were calculated. That adds the vacancy's formation energy to that of the added ion that is its cell's lowest in r²SCAN, with no interaction or barrier. Charge 0 wasn't searched, since all three traps of one electron that we tested gave it to the band in a larger cell. A formation energy has the Fermi level at the same method's conduction edge, counts F from ½F₂ and O from ½O₂ at rest, and has Kumagai and Oba's correction for a charge's images. A level (q/q′) is the Fermi level at which those charges' lowest forms tie. Unless they say otherwise, levels are counted from the same method's conduction edge in the perfect cell, with its atoms at rest, so a positive one is in the band. The valence edge is that cell's highest filled level, and a level under it means that the holes would rather be in the band. Two charges' forms may lie at different places, and what is calculated from both then includes the energy of that move. A site that has no such form, as one that traps nothing, has no value. At 30 sites of ten such defects in three compositions, r²SCAN's search was repeated with up to twice the starts and other random shakes. Of their 55 forms, 51 kept their energy within 0.05 eV. The other four differed by 0.3 to 0.5 eV (20 to 35% of r²SCAN's mean gap), two each way, so a search can miss a lower form. The two that fell were among the five traps beside F or Cl, so the level (+1/−1) may well be too high, there by 0.15 eV. In cells four times as large, relaxed again in r²SCAN at the lower cutoff and with no new search, 55 formation energies moved by 0.13 eV, and 39 levels by 0.12 (root mean squares; both about 9% of that gap). Those of charged added O, of two holes and of two trapped electrons moved by up to 0.5. At the same structures, 16 r²SCAN levels differed in VASP by 0.04 eV, and 47 formation energies by 0.08 (root mean squares; 3 and 6% of that gap). From each method's conduction edge, 27 two-electron levels of added O, and of N, F or Cl in an O's place, lay on average 0.60 eV higher in r²SCAN than in the RPA with G₀W₀'s edge, and 0.42 higher in HSE06 (20 and 14% of G₀W₀'s gap). DD-PBE0's and HISS's differed from the RPA's by 2 and 4% of it (root mean squares). No energy or level of this defect in an amorphous film was compared with a measurement, so those and their trends with composition are unchecked. In crystals, the enthalpies of making ZnF₂ and GaF₃ from their metals' oxides and F₂, with O₂ given off, were compared with measured ones, at 298 K and with r²SCAN's harmonic modes. HSE06's were 2.5% off (0.05 eV for each F; a root mean square), within our bar of 0.2 eV, r²SCAN's and DD-PBE0's 3%, and HISS's 6%. In crystalline In₂O₃ and ZnO, r²SCAN's search found no form that traps further electrons. That agrees with measured films of In₂O₃ and (Mg,Zn)O, in which F is a shallow donor, though most of their F gives no carrier. HSE06's gap of amorphous InGaZnO₄ is 21% under measured ones, and DD-PBE0's and HISS's are 8 to 9% over."], "members": [{"member": "cell 1, site 100 (Ga3)", "r²SCAN": -5.35, "HSE06": -4.97, "DD-PBE0": -4.61, "HISS": -4.85, "HSE06, relaxed": -4.93}, {"member": "cell 1, site 120 (InGaZn2)", "r²SCAN": -4.71, "HSE06": -4.51, "DD-PBE0": -4.22, "HISS": -4.8, "HSE06, relaxed": -4.46}, {"member": "cell 2, site 154 (InGa2)", "r²SCAN": -4.52, "HSE06": -4.1, "DD-PBE0": -3.76, "HISS": -4.15, "HSE06, relaxed": -4.07}, {"member": "cell 2, site 92 (In2Zn)", "r²SCAN": -4.19, "HSE06": -3.73, "DD-PBE0": -3.39, "HISS": -3.75, "HSE06, relaxed": -3.74}, {"member": "cell 3, site 111 (InGaZn2)", "r²SCAN": -4.71, "HSE06": -4.11, "DD-PBE0": -3.76, "HISS": -4.04, "HSE06, relaxed": -4.05}, {"member": "cell 3, site 72 (InGaZn2)", "r²SCAN": -5.05, "HSE06": -4.72, "DD-PBE0": -4.41, "HISS": -4.85, "HSE06, relaxed": -4.68}, {"member": "cell 4, site 108 (GaZn3)", "r²SCAN": -5.06, "HSE06": -4.73, "DD-PBE0": -4.4, "HISS": -4.8, "HSE06, relaxed": -4.69}, {"member": "cell 4, site 88 (In2Ga)", "r²SCAN": -4.59, "HSE06": -4.19, "DD-PBE0": -3.87, "HISS": -4.27, "HSE06, relaxed": -4.16}, {"member": "cell 5, site 112 (In2GaZn)", "r²SCAN": -5.27, "HSE06": -4.89, "DD-PBE0": -4.57, "HISS": -5.01, "HSE06, relaxed": -4.8}, {"member": "cell 5, site 91 (InGaZn)", "note": "The bare vacancy is shallow in r²SCAN.", "r²SCAN": -4.91, "HSE06": -4.54, "DD-PBE0": -4.22, "HISS": -4.63, "HSE06, relaxed": -4.5}, {"member": "cell 6, site 148 (InGaZn)", "r²SCAN": -4.32, "HSE06": -3.96, "DD-PBE0": -3.64, "HISS": -4.09, "HSE06, relaxed": -3.92}, {"member": "cell 6, site 88 (In2Zn2)", "r²SCAN": -4.6, "HSE06": -4.18, "DD-PBE0": -3.84, "HISS": -4.23, "HSE06, relaxed": -4.14}, {"member": "cell 7, site 114 (In3Zn)", "note": "The bare vacancy is shallow in r²SCAN.", "r²SCAN": -5.52, "HSE06": -5.02, "DD-PBE0": -4.7, "HISS": -5.11, "HSE06, relaxed": -4.96}, {"member": "cell 7, site 75 (In3)", "r²SCAN": -4.71, "HSE06": -4.25, "DD-PBE0": -3.93, "HISS": -4.39, "HSE06, relaxed": -4.19}, {"member": "cell 8, site 156 (In3Zn)", "r²SCAN": -5.08, "HSE06": -4.65, "DD-PBE0": -4.34, "HISS": -4.83, "HSE06, relaxed": -4.6}, {"member": "cell 8, site 93 (In2GaZn)", "r²SCAN": -4.08, "HSE06": -3.66, "DD-PBE0": -3.34, "HISS": -3.72, "HSE06, relaxed": -3.63}], "agreement": {"margin": 0.05, "all methods": {"on_each_member's_sign": {"agree": 16, "disagree": 0}, "on_each_pair's_order": {"agree": 96, "disagree": 5, "too_close_to_tell": 19}}, "HSE06 against r²SCAN": {"on_each_member's_sign": {"agree": 16, "disagree": 0}, "on_each_pair's_order": {"agree": 108, "disagree": 2, "too_close_to_tell": 10}, "mean_difference": 0.404, "mean_absolute_difference_as_percent_of_the_mean_size": 8.4, "mean_absolute_difference_in_changes_between_members_as_percent_of_their_mean_size": 19.4}, "DD-PBE0 against r²SCAN": {"on_each_member's_sign": {"agree": 16, "disagree": 0}, "on_each_pair's_order": {"agree": 107, "disagree": 2, "too_close_to_tell": 11}, "mean_difference": 0.729, "mean_absolute_difference_as_percent_of_the_mean_size": 15.2, "mean_absolute_difference_in_changes_between_members_as_percent_of_their_mean_size": 21.5}, "HISS against r²SCAN": {"on_each_member's_sign": {"agree": 16, "disagree": 0}, "on_each_pair's_order": {"agree": 99, "disagree": 5, "too_close_to_tell": 16}, "mean_difference": 0.322, "mean_absolute_difference_as_percent_of_the_mean_size": 7.0, "mean_absolute_difference_in_changes_between_members_as_percent_of_their_mean_size": 35.3}, "HSE06, relaxed against r²SCAN": {"on_each_member's_sign": {"agree": 16, "disagree": 0}, "on_each_pair's_order": {"agree": 106, "disagree": 2, "too_close_to_tell": 12}, "mean_difference": 0.447, "mean_absolute_difference_as_percent_of_the_mean_size": 9.3, "mean_absolute_difference_in_changes_between_members_as_percent_of_their_mean_size": 20.0}}}, {"quantity": "the energy of filling the same site's vacancy from ½F₂, from charge +2 to +1, with electrons at the conduction edge, in eV", "methods_and_checks": ["Plane-wave PAW DFT in our DFT code, in periodic amorphous cells of about 72 metal atoms that a learned potential quenched and r²SCAN relaxed. r²SCAN found the structures, and the hybrids are single points there. DD-PBE0 has 1/ε∞ of exact exchange, and HISS is a double range-separated hybrid. Each site is an O that was chosen at random, apart from its cell's others. \"HSE06, relaxed\" is no single point, but has each structure converged again in HSE06. At each charge DFT relaxed starting structures about the site. Where a first round of those gave a form of the wanted sort, with an even number of electrons, a learned potential proposed more. The lowest form of that sort was taken, which needn't be the lowest in the cell. Where hops were searched, it then settled, step by step, into any lower minimum that it reaches with its charge kept, either over less than 0.2 eV or, if that minimum is no hop away, by a way no higher than its lowest hop. The film wasn't annealed about it. At +1 it's the ion F⁻ at the chosen O's site, or within 2.5 Å of it. At −1, r²SCAN searched for a form that traps two further electrons on metals, of which one lies within 4.2 Å of that site or of the ion. Where there is none, or the level (+1/−1) lies over the conduction edge, it's a shallow donor as far as this search shows, and any such trap is at most metastable. Its starts had the ion at or beside its site, so that form and level are for an ion that has had no time to diffuse away. Parting into a neutral vacancy and a distant ion is often lower, and is estimated apart, where both were calculated. That adds the vacancy's formation energy to that of the added ion that is its cell's lowest in r²SCAN, with no interaction or barrier. Charge 0 wasn't searched, since all three traps of one electron that we tested gave it to the band in a larger cell. A formation energy has the Fermi level at the same method's conduction edge, counts F from ½F₂ and O from ½O₂ at rest, and has Kumagai and Oba's correction for a charge's images. A level (q/q′) is the Fermi level at which those charges' lowest forms tie. Unless they say otherwise, levels are counted from the same method's conduction edge in the perfect cell, with its atoms at rest, so a positive one is in the band. The valence edge is that cell's highest filled level, and a level under it means that the holes would rather be in the band. Two charges' forms may lie at different places, and what is calculated from both then includes the energy of that move. A site that has no such form, as one that traps nothing, has no value. At 30 sites of ten such defects in three compositions, r²SCAN's search was repeated with up to twice the starts and other random shakes. Of their 55 forms, 51 kept their energy within 0.05 eV. The other four differed by 0.3 to 0.5 eV (20 to 35% of r²SCAN's mean gap), two each way, so a search can miss a lower form. The two that fell were among the five traps beside F or Cl, so the level (+1/−1) may well be too high, there by 0.15 eV. In cells four times as large, relaxed again in r²SCAN at the lower cutoff and with no new search, 55 formation energies moved by 0.13 eV, and 39 levels by 0.12 (root mean squares; both about 9% of that gap). Those of charged added O, of two holes and of two trapped electrons moved by up to 0.5. At the same structures, 16 r²SCAN levels differed in VASP by 0.04 eV, and 47 formation energies by 0.08 (root mean squares; 3 and 6% of that gap). From each method's conduction edge, 27 two-electron levels of added O, and of N, F or Cl in an O's place, lay on average 0.60 eV higher in r²SCAN than in the RPA with G₀W₀'s edge, and 0.42 higher in HSE06 (20 and 14% of G₀W₀'s gap). DD-PBE0's and HISS's differed from the RPA's by 2 and 4% of it (root mean squares). No energy or level of this defect in an amorphous film was compared with a measurement, so those and their trends with composition are unchecked. In crystals, the enthalpies of making ZnF₂ and GaF₃ from their metals' oxides and F₂, with O₂ given off, were compared with measured ones, at 298 K and with r²SCAN's harmonic modes. HSE06's were 2.5% off (0.05 eV for each F; a root mean square), within our bar of 0.2 eV, r²SCAN's and DD-PBE0's 3%, and HISS's 6%. In crystalline In₂O₃ and ZnO, r²SCAN's search found no form that traps further electrons. That agrees with measured films of In₂O₃ and (Mg,Zn)O, in which F is a shallow donor, though most of their F gives no carrier. HSE06's gap of amorphous InGaZnO₄ is 21% under measured ones, and DD-PBE0's and HISS's are 8 to 9% over."], "members": [{"member": "cell 1, site 100 (Ga3)", "r²SCAN": -3.44, "HSE06": -3.38, "DD-PBE0": -3.82, "HISS": -3.96, "HSE06, relaxed": -3.43}, {"member": "cell 1, site 120 (InGaZn2)", "r²SCAN": -4.64, "HSE06": -4.66, "DD-PBE0": -5.12, "HISS": -5.41, "HSE06, relaxed": -4.69}, {"member": "cell 2, site 154 (InGa2)", "r²SCAN": -5.74, "HSE06": -5.94, "DD-PBE0": -6.43, "HISS": -6.9, "HSE06, relaxed": -5.95}, {"member": "cell 2, site 92 (In2Zn)", "r²SCAN": -4.62, "HSE06": -4.62, "DD-PBE0": -5.05, "HISS": -5.22, "HSE06, relaxed": -4.67}, {"member": "cell 3, site 111 (InGaZn2)", "r²SCAN": -4.2, "HSE06": -3.93, "DD-PBE0": -4.34, "HISS": -4.36, "HSE06, relaxed": -3.91}, {"member": "cell 3, site 72 (InGaZn2)", "r²SCAN": -4.35, "HSE06": -4.35, "DD-PBE0": -4.79, "HISS": -5.06, "HSE06, relaxed": -4.36}, {"member": "cell 4, site 108 (GaZn3)", "r²SCAN": -4.38, "HSE06": -4.35, "DD-PBE0": -4.79, "HISS": -5.07, "HSE06, relaxed": -4.37}, {"member": "cell 4, site 88 (In2Ga)", "r²SCAN": -4.28, "HSE06": -4.32, "DD-PBE0": -4.81, "HISS": -5.24, "HSE06, relaxed": -4.33}, {"member": "cell 5, site 112 (In2GaZn)", "r²SCAN": -4.33, "HSE06": -4.26, "DD-PBE0": -4.71, "HISS": -4.95}, {"member": "cell 5, site 91 (InGaZn)", "r²SCAN": -4.65, "HSE06": -4.72, "DD-PBE0": -5.18, "HISS": -5.46, "HSE06, relaxed": -4.74}, {"member": "cell 6, site 148 (InGaZn)", "r²SCAN": -5.47, "HSE06": -5.61, "DD-PBE0": -6.08, "HISS": -6.44, "HSE06, relaxed": -5.62}, {"member": "cell 6, site 88 (In2Zn2)", "r²SCAN": -4.59, "HSE06": -4.6, "DD-PBE0": -5.06, "HISS": -5.33}, {"member": "cell 7, site 114 (In3Zn)", "r²SCAN": -4.45, "HSE06": -4.42, "DD-PBE0": -4.89, "HISS": -5.17, "HSE06, relaxed": -4.45}, {"member": "cell 7, site 75 (In3)", "r²SCAN": -5.03, "HSE06": -5.06, "DD-PBE0": -5.55, "HISS": -5.91, "HSE06, relaxed": -5.07}, {"member": "cell 8, site 156 (In3Zn)", "r²SCAN": -4.64, "HSE06": -4.6, "DD-PBE0": -5.05, "HISS": -5.32, "HSE06, relaxed": -4.62}, {"member": "cell 8, site 93 (In2GaZn)", "r²SCAN": -5.33, "HSE06": -5.3, "DD-PBE0": -5.75, "HISS": -5.98, "HSE06, relaxed": -5.33}], "agreement": {"margin": 0.05, "all methods": {"on_each_member's_sign": {"agree": 16, "disagree": 0}, "on_each_pair's_order": {"agree": 102, "disagree": 3, "too_close_to_tell": 15}}, "HSE06 against r²SCAN": {"on_each_member's_sign": {"agree": 16, "disagree": 0}, "on_each_pair's_order": {"agree": 105, "disagree": 0, "too_close_to_tell": 15}, "mean_difference": 0.00125, "mean_absolute_difference_as_percent_of_the_mean_size": 1.4, "mean_absolute_difference_in_changes_between_members_as_percent_of_their_mean_size": 17.5}, "DD-PBE0 against r²SCAN": {"on_each_member's_sign": {"agree": 16, "disagree": 0}, "on_each_pair's_order": {"agree": 105, "disagree": 0, "too_close_to_tell": 15}, "mean_difference": -0.455, "mean_absolute_difference_as_percent_of_the_mean_size": 9.8, "mean_absolute_difference_in_changes_between_members_as_percent_of_their_mean_size": 20.8}, "HISS against r²SCAN": {"on_each_member's_sign": {"agree": 16, "disagree": 0}, "on_each_pair's_order": {"agree": 102, "disagree": 3, "too_close_to_tell": 15}, "mean_difference": -0.728, "mean_absolute_difference_as_percent_of_the_mean_size": 15.7, "mean_absolute_difference_in_changes_between_members_as_percent_of_their_mean_size": 39.6}, "HSE06, relaxed against r²SCAN": {"on_each_member's_sign": {"agree": 14, "disagree": 0}, "on_each_pair's_order": {"agree": 82, "disagree": 0, "too_close_to_tell": 9}, "mean_difference": -0.0229, "mean_absolute_difference_as_percent_of_the_mean_size": 1.5, "mean_absolute_difference_in_changes_between_members_as_percent_of_their_mean_size": 16.9}}}, {"quantity": "the barrier of the lowest hop found at charge +1 (F moves to another place), in eV", "methods_and_checks": ["Plane-wave PAW DFT in our DFT code, in periodic amorphous cells of about 72 metal atoms that a learned potential quenched and r²SCAN relaxed. r²SCAN found the structures, and the hybrids are single points there. DD-PBE0 has 1/ε∞ of exact exchange, and HISS is a double range-separated hybrid. Each site is an O that was chosen at random, apart from its cell's others. \"HSE06, relaxed\" is no single point, but has each structure converged again in HSE06. At each charge DFT relaxed starting structures about the site. Where a first round of those gave a form of the wanted sort, with an even number of electrons, a learned potential proposed more. The lowest form of that sort was taken, which needn't be the lowest in the cell. Where hops were searched, it then settled, step by step, into any lower minimum that it reaches with its charge kept, either over less than 0.2 eV or, if that minimum is no hop away, by a way no higher than its lowest hop. The film wasn't annealed about it. At +1 it's the ion F⁻ at the chosen O's site, or within 2.5 Å of it. At −1, r²SCAN searched for a form that traps two further electrons on metals, of which one lies within 4.2 Å of that site or of the ion. Where there is none, or the level (+1/−1) lies over the conduction edge, it's a shallow donor as far as this search shows, and any such trap is at most metastable. Its starts had the ion at or beside its site, so that form and level are for an ion that has had no time to diffuse away. Parting into a neutral vacancy and a distant ion is often lower, and is estimated apart, where both were calculated. That adds the vacancy's formation energy to that of the added ion that is its cell's lowest in r²SCAN, with no interaction or barrier. Charge 0 wasn't searched, since all three traps of one electron that we tested gave it to the band in a larger cell. A hop moves the defect by over 1.5 Å, or changes which anions are bonded to each other. It keeps its charge all the way, and in r²SCAN has a barrier back of at least 0.15 eV. Ways on which the charge leaves for a band weren't aimed at, and don't count. A move of under 2.5 Å counts only if the ion both loses a metal and gains one. Changing places with an O was hardly searched. A hop may only cross the void that it's in, and leaving that can take several times as much, so the lowest doesn't show how mobile it is. Its hops were aimed at places between the film's atoms. Most leave its own site vacant, though an O may move in. Those by way of a second vacancy, which may be far lower, weren't searched. A hop's barrier is r²SCAN's highest saddle over the start, with no zero-point energy or correction for images. Where it has several, those within 0.1 eV of that one were tested too, and some lower ones, as where its prefactor is large. Its rate adds the waiting time over any of them that lengthens the wait by a quarter or more in some method. An untested one may still be the slowest. A rate is along that one way, and counts no time in any minimum but the start. A hop's end may fall further. A single hop may be undone, so these aren't the activation energies of diffusion. A hop is a site's lowest of its sort in r²SCAN, even where the defect would sooner ionise. A site has no value where none of that sort was converged, and may have none where its search suggests a lower one, so those that have one needn't be typical. Nor has it one in a method in which the hop is shallow, with a filled level at its start or a counted saddle over the conduction edge or within 0.3 eV of it. Of a site's hops that end with the same sort of bonds among anions, only the lowest counts, and none does where a lower way was left unjoined. At 14 sites of seven such defects in two compositions, r²SCAN's search was repeated with about twice the starts and paths. Two, of F and Cl in an O's place, found lower starts and hadn't ended. Of the others' 14 lowest barriers, eight stayed within 0.05 eV, and six fell, by 3 to 23%, so a lower hop is often missed. Converged again in cells four times as large, in r²SCAN at the lower cutoff, 13 barriers moved by 0.06 eV (root mean square; 4% of their mean), and one of them by about 20%. Another, which moves 26 atoms, didn't converge there. At the same structures, 94 r²SCAN barriers, none of them O₂'s, differed in VASP by 0.05 eV (root mean square; 4% of their mean), and the oxide ion's by 9%. Against the RPA at the same structures, 131 barriers of F, Cl, N₂ and the oxide ion differed by 8% in r²SCAN, 4% in HSE06, 5% in DD-PBE0 and 14% in HISS (root mean squares, over their mean of 1.3 eV). These defects' prefactors weren't tested, and nor was the harmonic approximation. We know of no measured barrier or rate that is surely this defect's, so these values are unchecked."], "members": [{"member": "cell 1, site 100 (Ga3)", "note": "Its own metals are InGa. It starts from a lower form than the first search's, into which it settled.", "r²SCAN": 0.91, "HSE06": 1.03, "DD-PBE0": 1.07, "HISS": 1.23}, {"member": "cell 2, site 154 (InGa2)", "r²SCAN": 1.66, "HSE06": 1.7, "DD-PBE0": 1.74, "HISS": 1.93, "HSE06, relaxed": 1.7}, {"member": "cell 2, site 92 (In2Zn)", "note": "Its own metals are In2.", "r²SCAN": 1.83, "HSE06": 1.84, "DD-PBE0": 1.86, "HISS": 1.94, "HSE06, relaxed": 1.84}, {"member": "cell 3, site 111 (InGaZn2)", "note": "Its own metals are GaZn2. It starts from a lower form than the first search's, into which it settled.", "r²SCAN": 0.96, "DD-PBE0": 0.84, "HISS": 0.72, "HSE06, relaxed": 0.85}, {"member": "cell 3, site 72 (InGaZn2)", "note": "Its own metals are GaZn.", "r²SCAN": 1.36, "HSE06": 1.41, "DD-PBE0": 1.42, "HISS": 1.48, "HSE06, relaxed": 1.42}, {"member": "cell 4, site 108 (GaZn3)", "note": "Its own metals are GaZn.", "r²SCAN": 2.28, "HSE06": 2.28, "DD-PBE0": 2.29, "HISS": 2.35, "HSE06, relaxed": 2.26}, {"member": "cell 4, site 88 (In2Ga)", "r²SCAN": 1.42, "HSE06": 1.43, "DD-PBE0": 1.43, "HISS": 1.48, "HSE06, relaxed": 1.41}, {"member": "cell 5, site 112 (In2GaZn)", "note": "Its own metals are InGaZn. It starts from a lower form than the first search's, into which it settled.", "r²SCAN": 0.62, "HSE06": 0.71, "DD-PBE0": 0.73, "HISS": 0.82, "HSE06, relaxed": 0.72}, {"member": "cell 5, site 91 (InGaZn)", "note": "Its own metals are InZn.", "r²SCAN": 2.14, "HSE06": 2.06, "DD-PBE0": 2.02, "HISS": 1.87, "HSE06, relaxed": 2.08}, {"member": "cell 6, site 148 (InGaZn)", "r²SCAN": 1.67, "HSE06": 1.82, "DD-PBE0": 1.87, "HISS": 2.12, "HSE06, relaxed": 1.82}, {"member": "cell 6, site 88 (In2Zn2)", "note": "Its own metals are In2Zn. It starts from a lower form than the first search's, into which it settled.", "r²SCAN": 0.56, "HSE06": 0.57, "DD-PBE0": 0.57, "HISS": 0.58, "HSE06, relaxed": 0.57}, {"member": "cell 7, site 114 (In3Zn)", "note": "Its own metals are In3.", "r²SCAN": 2.29, "HSE06": 2.32, "DD-PBE0": 2.37, "HISS": 2.57, "HSE06, relaxed": 2.3}, {"member": "cell 7, site 75 (In3)", "r²SCAN": 2.67, "HSE06": 2.7, "DD-PBE0": 2.72, "HISS": 2.91, "HSE06, relaxed": 2.68}, {"member": "cell 8, site 156 (In3Zn)", "note": "Its own metals are InZn.", "r²SCAN": 2.41, "HSE06": 2.45, "DD-PBE0": 2.47, "HISS": 2.54, "HSE06, relaxed": 2.46}, {"member": "cell 8, site 93 (In2GaZn)", "r²SCAN": 0.68, "HSE06": 0.7, "DD-PBE0": 0.71, "HISS": 0.72, "HSE06, relaxed": 0.7}]}]}